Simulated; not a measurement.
{"formula": "CrGeVO6", "space_group": "P4_2nm", "property": "refractive index and optical absorption", "method": {"name": "r²SCAN+U by independent particles, moved to HSE06's gap, without excitons, local fields, phonons or spin–orbit coupling", "program": "dft", "known_error": "We have no test on magnets, and in our tests on 54 other crystals with direct gaps over 1.2 eV, it missed the refractive index measured below the gap by 3% on average."}, "notes": ["The onsets share the error of HSE06's gap. In our tests on 44 magnetic insulators of 3d metals, HSE06 missed the measured gap, mostly an edge of absorption, by 0.7 eV on average, and was usually too wide.", "The remaining notes are on the crystal's structure and ground state.", "In our tests on oxides, the gap in r²SCAN with a U missed measured ones by 0.5 eV on average, and was about as often too wide as too narrow.", "r²SCAN+U can choose the wrong magnetic order, or give one to a crystal that really has none."], "caution": "Some of these results are doubtful; see the notes after them.", "structure": {"cell": {"a": 4.488, "c": 8.626}, "sites": [["Cr", "2a", 0, 0, 0], ["Ge", "2a", 0, 0, 0.3323], ["V", "2a", 0, 0, 0.672], ["O", "4c", 0.1883, 0.1883, 0.4992], ["O", "4c", 0.1975, 0.1975, 0.1714], ["O", "4c", 0.1994, 0.1994, 0.8222]], "relaxed_in": "r²SCAN+U (U = 1 eV on Cr and 1 eV on V)", "starting_structure": "a calculated one from the Alexandria database"}, "values": {"refractive_index_at_long_wavelengths": 2.61, "electronic_permittivity": 6.81, "refractive_index_at_589_nm": 3.27, "refractive_index_at_589_nm_by_polarisation": {"across c": 3.37, "along c": 3.08}, "birefringence_at_long_wavelengths": 0.116, "birefringence_at_589_nm": 0.292, "abbe_number": null, "onset_of_direct_absorption_at_1_per_μm_eV": 2.07, "onset_above_band_gap_eV": 0.03, "onset_of_direct_absorption_at_10_per_μm_eV": 2.31, "direct_absorption_at_589_nm_per_μm": 3.3, "efficiency_of_an_ideal_solar_cell_0.5_μm_thick_by_direct_absorption_percent": 21.0}, "ground_state": {"method": "r²SCAN+U", "program": "dft", "energy_above_hull_meV_per_atom": 58, "magnetic_order": "antiferromagnetic"}, "notes_on_the_results": {"notes": ["Every transition is moved up by 1.09 eV, which makes the least direct gap 2.05 eV, as in HSE06. That is also its band gap.", "The transition across r²SCAN+U's least direct gap is forbidden or nearly so: its Kane energy 2|p|²/m is under 0.01 eV. No transition at that point up to 3.0 eV higher has a mean Kane energy of 1 eV.", "Some polarisation reaches 1 per μm at 2.07 eV, and at 2.24 eV all of them do, a spread of 0.17 eV. By axis, it is first reached at 2.07 eV across c and 2.24 eV along c.", "Up to 9 eV, the mean ε₂, smoothed by 0.1 eV, has peaks of 6.0 at 2.9 eV, 7.3 at 4.1 eV and 7.2 at 7.7 eV.", "Light of 589 nm lies above the direct gap, so the index there is the real part of a complex one, which we haven't tested and which can change fast with the wavelength. The mean index rises by 0.2961 from 656 to 486 nm, for an Abbe number of 7.7, which doesn't count, since the crystal absorbs at or near those wavelengths.", "Sunlight (AM1.5G) offers 13.5 mA/cm² above the band gap of 2.05 eV, of which a film 500 nm thick on a mirror, with no reflection at its front, absorbs 13.1. With only the radiative loss of a perfect absorber with that gap, a film's efficiency would be 21.0%. That is as uncertain as the absorption near the edge.", "The shift exceeds the gap that it corrects, so the strength of the absorption near the edge is uncertain. Where that absorption is strong, the index is uncertain too, even at long wavelengths. In a magnet one shift for all transitions is crude, and those within an ion's own shell, which colour many such crystals, are missing."]}, "run_times": {"this_property": ["HSE06 single point with band energies (36 atoms, 32 k-points, bands at 2 k-points, spin-polarised): 86 s on 16 vCPUs (AMD EPYC).", "r²SCAN+U single point with independent-particle optics (36 atoms, 147 k-points, 280 bands, k·p interpolation between the k-points, spin-polarised): 2.1 min on 16 vCPUs (AMD EPYC).", "r²SCAN+U single point with independent-particle optics (36 atoms, 147 k-points, 1 k-point for the optics, 84 empty bands, spin-polarised): 55 s on 16 vCPUs (AMD EPYC).", "Together these used 71 vCPU-minutes."]}}